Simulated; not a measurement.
{"formula": "BaPdAg", "space_group": "P-6m2", "property": "Bader charges", "method": {"name": "r²SCAN, with Bader's analysis of the density", "program": "our DFT code", "known_error": "In our tests on over 100 crystals, our DFT code's and VASP's mean charges of an element differed by 0.01 e in the median, and by about 0.3 e at most, in perchlorates, where our DFT code's match a calculation with all the electrons."}, "notes": ["A Bader charge is not an oxidation state: in a salt it's usually smaller, and in an alloy it also counts how the atoms share the space.", "Our own script averages the atoms' charges, and gives any maximum of the density on a bond between two like atoms of a non-metal or metalloid to those atoms.", "Electrons between the atoms, as in an electride, count as an atom's unless the density has a maximum there."], "values": {"mean_charges_e": {"Ba": 1.3, "Pd": -0.82, "Ag": -0.48}, "mean_basin_volumes_Å3": {"Ba": 27.6, "Pd": 28.7, "Ag": 27.0}}, "structure": {"cell": {"a": 4.678, "c": 4.39}, "sites": [["Ba", "1a", 0, 0, 0], ["Pd", "1d", "1/3", "2/3", 0.5], ["Ag", "1f", "2/3", "1/3", 0.5]], "relaxed_in": "r²SCAN", "starting_structure": "a calculated one from the Alexandria database"}, "ground_state": {"method": "r²SCAN", "program": "our DFT code", "energy_above_hull_meV_per_atom": 61, "magnetic_order": "none"}, "run_times": {"this_property": ["Our DFT code, r²SCAN single point with Bader charges (3 atoms, 2,940 k-points): 11 s on 4 vCPUs (AMD EPYC)."]}}